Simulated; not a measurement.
{"formula": "YCoNi", "space_group": "Imma", "property": "Bader charges", "method": {"name": "r²SCAN, with Bader's analysis of the density", "program": "our DFT code", "known_error": "In our tests on over 100 crystals, our DFT code's and VASP's mean charges of an element differed by 0.01 e in the median, and by about 0.3 e at most, in perchlorates, where our DFT code's match a calculation with all the electrons."}, "notes": ["A Bader charge is not an oxidation state: in a salt it's usually smaller, and in an alloy it also counts how the atoms share the space.", "Our own script averages the atoms' charges, and gives any maximum of the density on a bond between two like atoms of a non-metal or metalloid to those atoms.", "Electrons between the atoms, as in an electride, count as an atom's unless the density has a maximum there.", "The remaining notes are on the crystal's structure and ground state.", "r²SCAN puts the magnetic metals Cr, Fe and Co too low in energy beside many of their compounds, so one that has been made can seem unstable, most of all where that element is among its competing phases.", "r²SCAN can give a metal moments that are too large, or that the real one lacks, and can choose the wrong order."], "caution": "The crystal's structure or ground state is in some doubt; see the notes after the results.", "structure": {"cell": {"a": 4.876, "b": 5.143, "c": 7.337}, "sites": [["Y", "4e", 0, 0.25, 0.6199], ["Co", "4c", 0.25, 0.25, 0.25], ["Ni", "4a", 0, 0, 0]], "relaxed_in": "r²SCAN", "starting_structure": "a calculated one from the Materials Project"}, "values": {"mean_charges_e": {"Y": 1.47, "Co": -0.64, "Ni": -0.82}, "mean_basin_volumes_Å3": {"Y": 14.6, "Co": 15.6, "Ni": 15.9}}, "ground_state": {"method": "r²SCAN", "program": "our DFT code", "energy_above_hull_meV_per_atom": 60, "magnetic_order": "antiferromagnetic"}, "notes_on_the_results": {"notes": ["The remaining notes are on the crystal's structure and ground state.", "In its magnetic order, a distortion strains the crystal by up to 1.1% and shifts atoms by up to 0.02 Å, which is averaged out in the structure that is given."]}, "run_times": {"this_property": ["Our DFT code, r²SCAN single point with Bader charges (12 atoms, 500 k-points, spin-polarised): 1.7 min on 16 vCPUs (AMD EPYC)."]}}